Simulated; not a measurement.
{"formula": "BaCu2Se2", "space_group": "Pnma", "property": "band gap", "method": {"name": "HSE06, without phonons or spin–orbit coupling, but for the values that name the coupling", "program": "dft", "known_error": "In our tests on 80 compounds of Cu or Ag, HSE06 missed the measured gap by 0.35 eV on average, and was usually too narrow."}, "values": {"band_gap_eV": 1.69, "gap_type": "direct", "valence_top_at": "Γ", "conduction_bottom_at": "Γ", "least_direct_gap_eV": 1.69, "band_gap_with_spin_orbit_eV": 1.68}, "measured": ["The measured optical gap is about 1.8 eV, at room temperature, by optical transmission and diffuse reflectance, on a polycrystal, taken here to be of the form with space group Pnma (McGuire et al., Journal of Solid State Chemistry, 2011).", "A measured optical gap includes the effect of vibrations, which usually narrow it, by as much as 1 eV in the widest gaps. The exciton's binding lowers it too, and only some calculations include that. It can lie above a calculated one where the gap is indirect or forbidden, or where it is read from a Tauc plot, which depends on the kind of transition that is assumed.", "Measured: band gap 1.63 eV (diffuse reflectance).", "Measured: band gap 1.8 eV (powder, 295 K, diffuse reflectance)."], "structure": {"cell": {"a": 9.576, "b": 4.198, "c": 10.783}, "sites": [["Ba", "4c", 0.2414, 0.25, 0.1772], ["Cu", "4c", 0.0555, 0.25, 0.8885], ["Cu", "4c", 0.0783, 0.25, 0.4572], ["Se", "4c", 0.341, 0.25, 0.4608], ["Se", "4c", 0.4788, 0.25, 0.8309]], "relaxed_in": "r²SCAN", "starting_structure": "a measured one from the Crystallography Open Database"}, "ground_state": {"method": "r²SCAN", "program": "dft", "energy_above_hull_meV_per_atom": 1, "band_gap_eV": 0.99, "magnetic_order": "none"}, "notes_on_the_results": {"notes": ["The gap with spin–orbit coupling is HSE06's, less the 0.01 eV that the coupling takes from the gap in r²SCAN on this structure.", "The remaining notes are on the crystal's structure and ground state.", "An estimate puts this formula's other structure higher. It rests on a stored DFT result in the DFT code's r²SCAN+D3, shifted by a fit to the scale of the DFT code's r²SCAN. Only the shift depends on a structure that a learned potential relaxed."]}, "run_times": {"this_property": ["HSE06 single point (20 atoms, 63 k-points): 37 s on 32 vCPUs (AMD EPYC).", "r²SCAN+SOC single point with band energies (20 atoms, 40 k-points, with a search for the band edges over many further k-points): 62 s on 16 vCPUs (AMD EPYC).", "Together these used 36 vCPU-minutes.", "Of these, the runs added for a study of the band edges with spin–orbit coupling (methods run: r²SCAN+SOC) used 17 vCPU-minutes.", "A calculation may also rest on runs that weren't added for it."]}}